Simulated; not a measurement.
{"formula": "Ba(N3)2", "space_group": "P2_1/m", "property": "shifts of the vibrations at Γ with pressure", "method": {"name": "harmonic modes at Γ, from force constants by perturbation theory in r²SCAN, in cells with 2% less and more volume, with the shape and atoms relaxed", "program": "The DFT code, with our own scripts for the modes and their slopes", "known_error": "In our tests on 14 insulators without moments, half of 62 measured slopes, all under 10 cm⁻¹ per GPa, were met within 0.4, and nine in ten within 1.1."}, "notes": ["A Grüneisen parameter is −d ln ν/d ln V, and a slope is that times the frequency over the bulk modulus, both at zero pressure and 0 K.", "Under 50 cm⁻¹ neither a Grüneisen parameter nor a slope counts as a value, since a small error in the forces can change them much.", "In our tests, two codes' Grüneisen parameters differed by up to 0.15 for lines above 170 cm⁻¹, and mostly by up to 0.4 for those from 90 to 150, and none under 90 was compared. For a line near 90 cm⁻¹ that pressure softens fast, they were −5.9 and −4.4.", "Polar modes are taken at their transverse frequencies.", "The cell's angles change too, so the axes' changes needn't add up to the volume's.", "The remaining notes are on the crystal's structure and ground state.", "r²SCAN makes azides too stable beside N₂. So an azide can seem stable though the real one would release energy by giving off N₂.", "The gap in r²SCAN is typically 20 to 30% too narrow, by our tests."], "structure": {"cell": {"a": 5.451, "b": 4.389, "c": 9.632, "beta": 99.26}, "sites": [["Ba", "2e", 0.1723, 0.25, 0.2174], ["N", "2e", 0.1384, 0.25, 0.9033], ["N", "2e", 0.3506, 0.25, 0.8923], ["N", "2e", 0.5613, 0.25, 0.8838], ["N", "2e", 0.709, 0.25, 0.3342], ["N", "2e", 0.7423, 0.25, 0.4576], ["N", "2e", 0.7752, 0.25, 0.5813]], "relaxed_in": "r²SCAN", "starting_structure": "a measured one from the Crystallography Open Database"}, "values": {"highest_mode_slope_cm-1_per_GPa": 6.2, "highest_mode_gruneisen_parameter": 0.11, "least_gruneisen_parameter_of_modes_from_50_cm-1": -0.5, "modes": [{"frequency_cm-1": 43, "symmetry": "Ag", "allowed_in": "Raman", "gruneisen_parameter": null, "slope_cm-1_per_GPa": null, "kinetic_energy_and_motion": "Ba 72%, N 28%"}, {"frequency_cm-1": 53, "symmetry": "Bg", "allowed_in": "Raman", "gruneisen_parameter": 1.3, "slope_cm-1_per_GPa": 1.8, "kinetic_energy_and_motion": "Ba 78%, N 22%"}, {"frequency_cm-1": 96, "symmetry": "Ag", "allowed_in": "Raman", "gruneisen_parameter": -0.5, "slope_cm-1_per_GPa": -1.2, "kinetic_energy_and_motion": "N 89%"}, {"frequency_cm-1": 104, "symmetry": "Bu", "allowed_in": "infrared", "gruneisen_parameter": 0.0, "slope_cm-1_per_GPa": 0.0, "kinetic_energy_and_motion": "N 95%; shifts N₃ groups"}, {"frequency_cm-1": 112, "symmetry": "Ag", "allowed_in": "Raman", "gruneisen_parameter": 1.4, "slope_cm-1_per_GPa": 4.0, "kinetic_energy_and_motion": "Ba 84%, N 16%"}, {"frequency_cm-1": 117, "symmetry": "Au", "allowed_in": "infrared", "gruneisen_parameter": 1.6, "slope_cm-1_per_GPa": 4.8, "kinetic_energy_and_motion": "N 81%, Ba 19%; shifts N₃ groups"}, {"frequency_cm-1": 121, "symmetry": "Bu", "allowed_in": "infrared", "gruneisen_parameter": 1.9, "slope_cm-1_per_GPa": 5.9, "kinetic_energy_and_motion": "N 66%, Ba 34%; shifts N₃ groups"}, {"frequency_cm-1": 126, "symmetry": "Bg", "allowed_in": "Raman", "gruneisen_parameter": 1.1, "slope_cm-1_per_GPa": 3.5, "kinetic_energy_and_motion": "N 100%; shifts N₃ groups"}, {"frequency_cm-1": 142, "symmetry": "Ag", "allowed_in": "Raman", "gruneisen_parameter": 1.9, "slope_cm-1_per_GPa": 6.9, "kinetic_energy_and_motion": "N 96%; shifts N₃ groups"}, {"frequency_cm-1": 143, "symmetry": "Bu", "allowed_in": "infrared", "gruneisen_parameter": 1.9, "slope_cm-1_per_GPa": 7.2, "kinetic_energy_and_motion": "N 70%, Ba 30%; shifts N₃ groups"}, {"frequency_cm-1": 145, "symmetry": "Bg", "allowed_in": "Raman", "gruneisen_parameter": 1.9, "slope_cm-1_per_GPa": 7.3, "kinetic_energy_and_motion": "N 84%, Ba 16%; turns N₃ groups"}, {"frequency_cm-1": 150, "symmetry": "Au", "allowed_in": "infrared", "gruneisen_parameter": 1.6, "slope_cm-1_per_GPa": 6.4, "kinetic_energy_and_motion": "N 95%"}, {"frequency_cm-1": 155, "symmetry": "Ag", "allowed_in": "Raman", "gruneisen_parameter": 1.9, "slope_cm-1_per_GPa": 7.4, "kinetic_energy_and_motion": "N 84%, Ba 16%"}, {"frequency_cm-1": 166, "symmetry": "Ag", "allowed_in": "Raman", "gruneisen_parameter": 2.5, "slope_cm-1_per_GPa": 10.5, "kinetic_energy_and_motion": "N 99%; shifts N₃ groups"}, {"frequency_cm-1": 167, "symmetry": "Bu", "allowed_in": "infrared", "gruneisen_parameter": 1.6, "slope_cm-1_per_GPa": 6.8, "kinetic_energy_and_motion": "N 97%; shifts N₃ groups"}, {"frequency_cm-1": 169, "symmetry": "Au", "allowed_in": "infrared", "gruneisen_parameter": 2.2, "slope_cm-1_per_GPa": 9.5, "kinetic_energy_and_motion": "N 85%"}, {"frequency_cm-1": 179, "symmetry": "Ag", "allowed_in": "Raman", "gruneisen_parameter": 2.15, "slope_cm-1_per_GPa": 10.0, "kinetic_energy_and_motion": "N 94%; shifts N₃ groups"}, {"frequency_cm-1": 184, "symmetry": "Bu", "allowed_in": "infrared", "gruneisen_parameter": 1.96, "slope_cm-1_per_GPa": 9.3, "kinetic_energy_and_motion": "N 98%"}, {"frequency_cm-1": 193, "symmetry": "Ag", "allowed_in": "Raman", "gruneisen_parameter": 2.3, "slope_cm-1_per_GPa": 11.5, "kinetic_energy_and_motion": "N 95%; turns N₃ groups"}, {"frequency_cm-1": 197, "symmetry": "Bg", "allowed_in": "Raman", "gruneisen_parameter": 2.82, "slope_cm-1_per_GPa": 14.4, "kinetic_energy_and_motion": "N 94%; shifts N₃ groups"}, {"frequency_cm-1": 212, "symmetry": "Bu", "allowed_in": "infrared", "gruneisen_parameter": 1.69, "slope_cm-1_per_GPa": 9.3, "kinetic_energy_and_motion": "N 98%; turns N₃ groups"}, {"frequency_cm-1": 214, "symmetry": "Bg", "allowed_in": "Raman", "gruneisen_parameter": 2.12, "slope_cm-1_per_GPa": 11.7, "kinetic_energy_and_motion": "N 100%; turns N₃ groups"}, {"frequency_cm-1": 218, "symmetry": "Au", "allowed_in": "infrared", "gruneisen_parameter": 2.12, "slope_cm-1_per_GPa": 12.0, "kinetic_energy_and_motion": "N 100%; turns N₃ groups"}, {"frequency_cm-1": 645, "symmetry": "Au", "allowed_in": "infrared", "gruneisen_parameter": -0.06, "slope_cm-1_per_GPa": -1.0, "kinetic_energy_and_motion": "N 100%; bends N₃ groups"}, {"frequency_cm-1": 649, "symmetry": "Bg", "allowed_in": "Raman", "gruneisen_parameter": -0.06, "slope_cm-1_per_GPa": -0.9, "kinetic_energy_and_motion": "N 100%; bends N₃ groups"}, {"frequency_cm-1": 650, "symmetry": "Bu", "allowed_in": "infrared", "gruneisen_parameter": 0.0, "slope_cm-1_per_GPa": -0.1, "kinetic_energy_and_motion": "N 100%; bends N₃ groups"}, {"frequency_cm-1": 651, "symmetry": "Bu", "allowed_in": "infrared", "gruneisen_parameter": -0.01, "slope_cm-1_per_GPa": -0.1, "kinetic_energy_and_motion": "N 100%; bends N₃ groups"}, {"frequency_cm-1": 653, "symmetry": "Ag", "allowed_in": "Raman", "gruneisen_parameter": 0.01, "slope_cm-1_per_GPa": 0.2, "kinetic_energy_and_motion": "N 100%; bends N₃ groups"}, {"frequency_cm-1": 658, "symmetry": "Ag", "allowed_in": "Raman", "gruneisen_parameter": 0.01, "slope_cm-1_per_GPa": 0.2, "kinetic_energy_and_motion": "N 100%; bends N₃ groups"}, {"frequency_cm-1": 662, "symmetry": "Au", "allowed_in": "infrared", "gruneisen_parameter": -0.04, "slope_cm-1_per_GPa": -0.6, "kinetic_energy_and_motion": "N 100%; bends N₃ groups"}, {"frequency_cm-1": 666, "symmetry": "Bg", "allowed_in": "Raman", "gruneisen_parameter": -0.01, "slope_cm-1_per_GPa": -0.1, "kinetic_energy_and_motion": "N 100%; bends N₃ groups"}, {"frequency_cm-1": 1380, "symmetry": "Bu", "allowed_in": "infrared", "gruneisen_parameter": 0.11, "slope_cm-1_per_GPa": 3.9, "kinetic_energy_and_motion": "N 100%; stretches N–N symmetrically"}, {"frequency_cm-1": 1381, "symmetry": "Ag", "allowed_in": "Raman", "gruneisen_parameter": 0.11, "slope_cm-1_per_GPa": 3.9, "kinetic_energy_and_motion": "N 100%; stretches N–N symmetrically"}, {"frequency_cm-1": 1394, "symmetry": "Bu", "allowed_in": "infrared", "gruneisen_parameter": 0.14, "slope_cm-1_per_GPa": 5.1, "kinetic_energy_and_motion": "N 100%; stretches N–N symmetrically"}, {"frequency_cm-1": 1395, "symmetry": "Ag", "allowed_in": "Raman", "gruneisen_parameter": 0.15, "slope_cm-1_per_GPa": 5.4, "kinetic_energy_and_motion": "N 100%; stretches N–N symmetrically"}, {"frequency_cm-1": 2103, "symmetry": "Ag", "allowed_in": "Raman", "gruneisen_parameter": 0.14, "slope_cm-1_per_GPa": 7.3, "kinetic_energy_and_motion": "N 100%; stretches N–N antisymmetrically"}, {"frequency_cm-1": 2142, "symmetry": "Ag", "allowed_in": "Raman", "gruneisen_parameter": 0.15, "slope_cm-1_per_GPa": 8.1, "kinetic_energy_and_motion": "N 100%; stretches N–N antisymmetrically"}, {"frequency_cm-1": 2152, "symmetry": "Bu", "allowed_in": "infrared", "gruneisen_parameter": 0.16, "slope_cm-1_per_GPa": 8.8, "kinetic_energy_and_motion": "N 100%; stretches N–N antisymmetrically"}, {"frequency_cm-1": 2197, "symmetry": "Bu", "allowed_in": "infrared", "gruneisen_parameter": 0.11, "slope_cm-1_per_GPa": 6.2, "kinetic_energy_and_motion": "N 100%; stretches N–N antisymmetrically"}], "bulk_modulus_GPa": 39, "percent_change_of_axes_for_1_percent_of_volume": {"a": 0.27, "b": 0.37, "c": 0.34}}, "measured": ["Measured: bulk modulus 42 GPa."], "ground_state": {"method": "r²SCAN", "program": "dft", "energy_above_hull_meV_per_atom": 65, "magnetic_order": "none"}, "notes_on_the_results": {"notes": ["A separate calculation of its harmonic spectrum, by frozen waves, found no imaginary mode at its own wavevectors."]}, "run_times": {"this_property": ["r²SCAN relaxation in a fixed cell, 9 runs (14 atoms, 180 k-points): from 9 s (2 steps) to 20 s (7 steps) on 16 vCPUs (AMD EPYC), summing to 2.1 min.", "r²SCAN DFPT Γ-point phonons with their ground state, 3 runs (14 atoms, 48 k-points): 16 to 21 s each on 16 vCPUs (AMD EPYC), summing to 53 s.", "Together these used 47 vCPU-minutes."]}}